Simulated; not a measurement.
{"formula": "YAgGa5", "space_group": "P4/mmm", "property": "relaxed structure and formation energy", "method": {"name": "r²SCAN", "program": "dft", "known_error": "On alloys and other crystals with few anions or none in our tests, it missed measured formation enthalpies by 0.05 eV per atom and volumes by 1.5% on average. Its competing phases and elements may have used any of our builds. Put on one zero, their energies agreed within 0.13 meV per atom in nine of ten, but about one magnetic run in fifty ended in another state."}, "notes": ["A learned potential took the relaxation's first steps, and DFT finished it. No distortion of lower symmetry was looked for, except any that an order of spins or orbitals brings, so the crystal may be unstable against one.", "The hull is built from a list of measured and predicted phases of these elements, in the same method. Most of those were relaxed by a learned potential and then loosely by DFT, which in a few left the potential's cell as it was.", "In our tests the cohesive energies of 22 transition metals missed by 0.4 eV per atom on average, and a compound carries its elements' errors in proportion.", "The states at the Fermi level are averaged over about 0.1 eV.", "A label such as Ga1 counts that element's sites, in the structure's order.", "The formation energy is relative to hcp Y (ferromagnetic in r²SCAN, unlike the real metal; the moments lower that metal by about 40 meV per Y atom), fcc Ag and α-Ga.", "Our list of phases has no other structure of this formula, so none was compared."], "values": {"formation_energy_eV_per_atom": -0.243, "energy_above_hull_meV_per_atom": 102, "cohesive_energy_eV_per_atom": 3.27, "band_gap_eV": 0.0, "states_at_fermi_level_per_eV_per_atom": 0.37, "unenhanced_sommerfeld_coefficient_mJ_per_K2_per_mol_of_atoms": 0.87, "density_g_per_cm3": 6.68, "volume_Å3_per_atom": 19.36, "magnetic_order": "none", "dimensions_of_bonding": 3, "is_polar": false, "nearest_neighbours_Å": {"Ag–Ga": 2.64, "Ga–Ga": 2.86, "Y–Ga": 2.99}, "neighbours": {"Y": "12 Ga (8 at 2.99 and 4 at 3.15 Å) and 2 Ag at 3.42 Å", "Ag": "8 Ga at 2.64 Å and 2 Y at 3.42 Å", "Ga1": "8 Ga at 2.99 Å and 4 Y at 3.15 Å [cuboctahedron]", "Ga2": "2 Ag at 2.64 Å, 7 Ga (1 at 2.86, 2 at 2.99 and 4 at 3.15 Å) and 2 Y at 2.99 Å"}, "lowest_mixture_of_other_formulas": [{"formula": "YGa6", "space_group": "P4/nbm", "share_of_atoms": 0.609, "formation_energy_eV_per_atom": -0.345, "structure_is_from": "the Materials Project"}, {"formula": "YAgGa3", "space_group": "I-4m2", "share_of_atoms": 0.28, "formation_energy_eV_per_atom": -0.479, "structure_is_by_analogy": true}, {"formula": "Ag7Ga2", "space_group": "P-62m", "share_of_atoms": 0.112, "formation_energy_eV_per_atom": -0.014, "structure_is_by_analogy": true}], "energy_above_that_mixture_meV_per_atom": 102}, "structure": {"cell": {"a": 4.45, "c": 6.844}, "sites": [["Y", "1a", 0, 0, 0], ["Ag", "1b", 0, 0, 0.5], ["Ga", "1c", 0.5, 0.5, 0], ["Ga", "4i", 0, 0.5, 0.2912]], "relaxed_in": "r²SCAN", "before_relaxation": {"source": "a calculated one from the Alexandria database", "space_group": "P4/mmm", "cell": {"a": 4.473, "c": 6.99}, "sites": [["Y", "1a", 0, 0, 0], ["Ag", "1b", 0, 0, 0.5], ["Ga", "1c", 0.5, 0.5, 0], ["Ga", "4i", 0, 0.5, 0.2877]]}}, "notes_on_the_results": {"notes": ["No moments survive from a start with parallel spins."]}, "run_times": {"relaxation_and_ground_state": ["The learned potential PET-MAD, first guess at the structure, which DFT may not use (7 atoms): 14 s on 4 vCPUs (Intel Xeon).", "r²SCAN single point, 4 runs (7 atoms): from 4 s (256 k-points, light settings) to 6 s (256 k-points, spin-polarised, light settings) on 4 vCPUs (AMD EPYC), summing to 21 s.", "r²SCAN relaxation (7 atoms, 294 k-points, 5 steps): 8 s on 4 vCPUs (AMD EPYC).", "r²SCAN relaxation (7 atoms, 640 k-points, 4 steps): 5 s on 16 vCPUs (AMD EPYC).", "r²SCAN single point with band energies (7 atoms, 384 k-points, bands at 160 k-points): 9 s on 4 vCPUs (AMD EPYC).", "Together these used 4.8 vCPU-minutes."]}}